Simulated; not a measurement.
{"formula": "Sr3Cr2MoO9", "space_group": "P-3m1", "property": "electric field gradients and quadrupole couplings", "method": {"name": "r²SCAN+U (U = 1 eV on Cr and 2.7 eV on Mo)", "program": "dft", "known_error": "In our tests on 74 crystals, none a known magnet or with a U, 83 quadrupole couplings lay typically 10% from the measured ones, but small ones can be far off, and in four salts with nearly degenerate d orbitals Fe's Mössbauer splittings were mostly 1.6 to 3 times too large."}, "notes": ["The gradients are for atoms at rest. Vzz is the tensor's principal value of largest size. A coupling is the size of eQVzz/h, for the isotope's tabulated quadrupole moment Q (Stone, IAEA, INDC(NDS)-0833, 2021). A site's number counts its element's sites in the structure's order.", "The gradients are those of the magnetic state, whose order, uneven filling of the orbitals or slight distortion can give a site a gradient or an asymmetry that the structure's symmetry forbids. Where it makes a site's atoms differ, the largest is given. An NQR line leaves out the hyperfine field of that order, which would split it.", "The remaining notes are on the crystal's structure and ground state.", "In our tests on oxides, the gap in r²SCAN with a U missed measured ones by 0.5 eV on average, and was about as often too wide as too narrow.", "r²SCAN+U can choose the wrong magnetic order, or give one to a crystal that really has none."], "structure": {"cell": {"a": 5.507, "c": 6.773}, "sites": [["Sr", "1a", 0, 0, 0], ["Sr", "2d", "1/3", "2/3", 0.3117], ["Cr", "2d", "1/3", "2/3", 0.8397], ["Mo", "1b", 0, 0, 0.5], ["O", "3e", 0.5, 0, 0], ["O", "6i", 0.1638, 0.8362, 0.6627]], "relaxed_in": "r²SCAN+U (U = 1 eV on Cr and 2.7 eV on Mo)", "starting_structure": "a calculated one from the Alexandria database"}, "values": {"sites": {"Sr1": {"Vzz_1e21_V_per_m2": 3.56, "asymmetry": 0.0, "isotope": "87Sr", "quadrupole_coupling_size_MHz": 26.3, "highest_NQR_line_MHz": 4.38}, "Sr2": {"Vzz_1e21_V_per_m2": -1.53, "asymmetry": 0.0, "isotope": "87Sr", "quadrupole_coupling_size_MHz": 11.3, "highest_NQR_line_MHz": 1.88}, "Cr": {"Vzz_1e21_V_per_m2": -0.008, "asymmetry": 0.0, "isotope": "53Cr", "quadrupole_coupling_size_MHz": 0.029, "highest_NQR_line_MHz": 0.015}, "Mo": {"Vzz_1e21_V_per_m2": 0.014, "asymmetry": 0.0, "isotope": "95Mo", "quadrupole_coupling_size_MHz": 0.0075, "highest_NQR_line_MHz": 0.0023}, "O1": {"Vzz_1e21_V_per_m2": 6.8, "asymmetry": 0.02, "Vzz_axis": "towards a neighbouring Cr", "isotope": "17O", "quadrupole_coupling_size_MHz": 4.21, "highest_NQR_line_MHz": 1.26}, "O2": {"Vzz_1e21_V_per_m2": 3.14, "asymmetry": 0.0, "Vzz_axis": "along its bonds to Cr and Mo", "isotope": "17O", "quadrupole_coupling_size_MHz": 1.94, "highest_NQR_line_MHz": 0.583}}}, "ground_state": {"method": "r²SCAN+U", "program": "dft", "energy_above_hull_meV_per_atom": 0, "magnetic_order": "antiferromagnetic"}, "notes_on_the_results": {"notes": ["By Löwdin's projections, O1's p orbital along the axis of Vzz holds 1.56 electrons, and the two across it 1.73 each on average; O2's p orbital along the axis of Vzz holds 1.60 electrons, and the two across it 1.67 each on average. These counts move charge from anions to cations, so they compare only between sites with like neighbours, and to about 0.03 electron. In our tests an imbalance of under 0.2 electron followed the gradient poorly."]}, "run_times": {"this_property": ["r²SCAN+U single point with electric field gradients (15 atoms, 288 k-points, spin-polarised): 20 s on 16 vCPUs (AMD EPYC).", "r²SCAN+U single point (15 atoms, 288 k-points, spin-polarised): 27 s on 16 vCPUs (AMD EPYC).", "Together these used 13 vCPU-minutes."]}}